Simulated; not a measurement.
{"formula": "Fe5Co", "space_group": "P-1", "property": "magnetic moments under pressure", "method": {"name": "r²SCAN, from cells of slightly less and more volume with the shape and atoms relaxed, at 0 K", "program": "dft", "known_error": "In our tests of r²SCAN on three strongly magnetic metals, the net moment's fall with pressure was within 12% of the measured one in two of them, but three times too small in YFe₂, and in 29 crystals whose d ln m/d ln V was 1 or more, another meta-GGA found no magnetic order in half, and typically differed by a factor of two in the rest."}, "notes": ["The remaining notes are on the crystal's structure and ground state.", "r²SCAN puts the magnetic metals Cr, Fe and Co too low in energy beside many of their compounds, so one that has been made can seem unstable, most of all where that element is among its competing phases.", "r²SCAN can give a metal moments that are too large, or that the real one lacks, and can choose the wrong order."], "caution": "The crystal's structure or ground state is in some doubt; see the notes after the results.", "structure": {"cell": {"a": 2.48, "b": 4.712, "c": 6.185, "alpha": 78.11, "beta": 82.28, "gamma": 79.74}, "sites": [["Fe", "1a", 0, 0, 0], ["Fe", "2i", 0.1727, 0.1679, 0.3312], ["Fe", "2i", 0.3393, 0.3335, 0.6679], ["Co", "1e", 0.5, 0.5, 0]], "relaxed_in": "r²SCAN", "starting_structure": "a calculated one from the Alexandria database"}, "values": {"log_moment_slope_with_log_volume": 0.5, "hydrostatic_bulk_modulus_GPa": 188}, "ground_state": {"method": "r²SCAN", "program": "dft", "energy_above_hull_meV_per_atom": 21, "magnetic_order": "ferromagnetic"}, "notes_on_the_results": {"notes": ["With 2% less and more volume (steps of 0.02 in ln V), and the shape and atoms relaxed, in the same magnetic order, the pressure changes by +3.90 and −3.60 GPa, which is a bulk modulus of 188 GPa. Each 1% of volume changes a by 0.36%, b by 0.31% and c by 0.33%, and the angles too.", "The integral of the spin density's size, which is 2.82 μB per atom, changes by −1.03% when squeezed and by +0.96% when stretched, so d ln m/d ln V is 0.50. The net moment changes by −0.119 and +0.106 μB per formula unit.", "The remaining notes are on the crystal's structure and ground state.", "Another structure of this formula, one from Alexandria in space group Cmmm, lies 16 meV per atom below the crystal."]}, "run_times": {"this_property": ["r²SCAN relaxation in a fixed cell, 11 runs (6 atoms, 1,320 k-points, spin-polarised): from 27 s (1 step) to 55 s (3 steps) on 16 vCPUs, summing to 7.0 min."]}}